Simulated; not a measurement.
{"formula": "Ba4Au2AsP", "space_group": "P2/m", "property": "electronic permittivity and Born charges", "method": {"name": "HSE06 perturbation theory, with the ions held, on the structure from r²SCAN+rVV10", "program": "dft", "known_error": "In our tests of HSE06 on 19 crystals without moments, the electronic permittivity was typically 2% from the measured one, and at worst 35% too low."}, "notes": ["The indices and the reflectance, at normal incidence, hold well below the gap and above the vibrations, and the polarisability is by Clausius and Mossotti's relation. A single permittivity is a mean over directions, and the single index and the reflectance follow from the mean electronic permittivity. The principal indices are listed lowest first, and the birefringence is their spread.", "Tensors have x along a and y in the plane of a and b, and a Born tensor is that of the atom at its site's listed position, with a row for each direction of the field. An element's sites are numbered in the structure's order.", "The structure's stability wasn't tested in HSE06.", "The values leave out spin–orbit coupling.", "The remaining notes are on the crystal's structure and ground state.", "With spin–orbit coupling a gap in r²SCAN+rVV10 is usually too narrow, so it needn't be nearer the real one than the gap without."], "caution": "Some of these results are doubtful; see the notes after them.", "values": {"electronic_permittivity": 8.9, "refractive_index": 2.98, "principal_refractive_indices": [2.933, 2.934, 3.079], "birefringence": 0.146, "reflectance_below_the_gap": 0.248, "electronic_polarisability_Å3_per_formula_unit": 50.4, "electronic_permittivity_tensor": [[9.37, 0, 0.29], [0, 8.6, 0], [0.29, 0, 8.72]], "born_charges_e": [{"site": "Ba1", "mean": 2.39, "tensor": [[2.24, 0, -0.1], [0, 2.47, 0], [-0.1, 0, 2.47]]}, {"site": "Ba2", "mean": 2.41, "tensor": [[2.24, 0, -0.08], [0, 2.53, 0], [-0.09, 0, 2.47]]}, {"site": "Au1", "mean": -0.93, "tensor": [[-0.77, 0, 0.08], [0, -1.01, 0], [0.07, 0, -1.0]]}, {"site": "Au2", "mean": -0.89, "tensor": [[-0.79, 0, 0.07], [0, -0.98, 0], [0.08, 0, -0.92]]}, {"site": "As", "mean": -3.86, "tensor": [[-3.71, 0, 0.04], [0, -3.95, 0], [0.04, 0, -3.94]]}, {"site": "P", "mean": -3.91, "tensor": [[-3.68, 0, 0.18], [0, -4.06, 0], [0.18, 0, -4.01]]}]}, "structure": {"cell": {"a": 7.964, "b": 4.74, "c": 8.211, "beta": 110.1}, "sites": [["Ba", "2m", 0.2737, 0, 0.7541], ["Ba", "2n", 0.2749, 0.5, 0.2619], ["Au", "1a", 0, 0, 0], ["Au", "1f", 0, 0.5, 0.5], ["As", "1e", 0.5, 0.5, 0], ["P", "1g", 0.5, 0, 0.5]], "relaxed_in": "r²SCAN+rVV10", "starting_structure": "a calculated one from the Alexandria database"}, "ground_state": {"method": "r²SCAN+rVV10", "program": "dft", "energy_above_hull_meV_per_atom": 90, "magnetic_order": "none"}, "notes_on_the_results": {"notes": ["Where the gap without exact exchange is narrow or closed, as it is here, HSE06's electronic permittivity can be far off.", "The remaining notes are on the crystal's structure and ground state.", "At its size, the gap in r²SCAN+rVV10 is typically 20 to 40% too narrow, by our tests, and can be under half the real one."]}, "run_times": {"this_property": ["HSE06 single point (8 atoms, 32 k-points): 24 s on 16 vCPUs (Intel Xeon).", "HSE06 DFPT permittivity and Born charges with their ground state (8 atoms, 32 k-points, 256-point k-mesh for the field's response in a reduced basis, 600-point k-mesh for the sum of the electric susceptibility, 12-point k-mesh for the exact exchange in that response): 47 min on 32 vCPUs (Intel Xeon).", "Together these used 25 vCPU-hours."]}}